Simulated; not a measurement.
{"formula": "CsFe(HPO4)F2", "space_group": "C222_1", "property": "infrared spectrum", "method": {"name": "r²SCAN+U (U = 2.5 eV on Fe), from the harmonic vibrations at Γ and the Born charges, with those charges from Berry phases, and with the electronic permittivity in HSE06", "program": "dft", "known_error": "In our tests of r²SCAN on 200 measured infrared and Raman lines of 41 crystals, half of the frequencies were within 1.6% and nine in ten within 7%, soft ones worst, but no intensity was compared with a measurement; none of those tests was on a magnet."}, "notes": ["In our tests HSE06's electronic permittivity was 5% below the measured one in MnO, and 7 to 25% below PBEsol+U's in four oxides.", "By symmetry, the optical modes are 28A, seen in Raman spectra alone; and 31B1 + 29B2 + 29B3, seen in both Raman and infrared spectra.", "Only a few kinds of bond are examined in naming a mode's motion, so it may also stretch others.", "The lines are at their harmonic, transverse frequencies. Stability away from Γ wasn't calculated. Intensities are areas, averaged over directions and for a mole of the formula as it's written. A relative one has the largest as 100, and is null where symmetry forbids the line. Brackets give the direction of the field that is absorbed. Only the main shares of the kinetic energy are given.", "The remaining notes are on the crystal's structure and ground state.", "In our tests on oxides, the gap in r²SCAN with a U missed measured ones by 0.5 eV on average, and was about as often too wide as too narrow.", "r²SCAN+U can choose the wrong magnetic order, or give one to a crystal that really has none."], "caution": "Some of these results are doubtful; see the notes after them.", "values": {"infrared_active_lines": 89, "strongest_line_cm-1": 3085, "its_intensity_km_per_mol": 2037, "total_intensity_km_per_mol": 8706, "highest_polar_longitudinal_frequency_cm-1": 3133, "lines": [{"frequency_cm-1": 20, "symmetry": "A", "relative_intensity": null, "raman_active": true, "kinetic_energy": "Cs 99%"}, {"frequency_cm-1": 25, "symmetry": "B2 (∥ b)", "relative_intensity": 0, "raman_active": true, "kinetic_energy": "Cs 77%"}, {"frequency_cm-1": 33, "symmetry": "B1 (∥ c)", "relative_intensity": 0, "raman_active": true, "kinetic_energy": "Cs 32%, F 28%, O 23%"}, {"frequency_cm-1": 38, "symmetry": "B1 (∥ c)", "relative_intensity": 0, "raman_active": true, "kinetic_energy": "Cs 86%"}, {"frequency_cm-1": 43, "symmetry": "B2 (∥ b)", "relative_intensity": 0, "raman_active": true, "kinetic_energy": "Cs 94%"}, {"frequency_cm-1": 46, "symmetry": "A", "relative_intensity": null, "raman_active": true, "kinetic_energy": "Cs 96%"}, {"frequency_cm-1": 48, "symmetry": "B3 (∥ a)", "relative_intensity": 0, "raman_active": true, "kinetic_energy": "Cs 69%, F 16%"}, {"frequency_cm-1": 63, "symmetry": "B1 (∥ c)", "relative_intensity": 0, "raman_active": true, "kinetic_energy": "Cs 71%"}, {"frequency_cm-1": 65, "symmetry": "B3 (∥ a)", "relative_intensity": 0, "raman_active": true, "kinetic_energy": "Cs 72%, F 15%"}, {"frequency_cm-1": 65, "symmetry": "B2 (∥ b)", "relative_intensity": 0, "raman_active": true, "kinetic_energy": "Cs 85%"}, {"frequency_cm-1": 65, "symmetry": "B1 (∥ c)", "relative_intensity": 0, "raman_active": true, "kinetic_energy": "Cs 84%"}, {"frequency_cm-1": 75, "symmetry": "A", "relative_intensity": null, "raman_active": true, "kinetic_energy": "O 39%, Fe 23%, F 21%"}, {"frequency_cm-1": 80, "symmetry": "B3 (∥ a)", "relative_intensity": 0, "raman_active": true, "kinetic_energy": "Cs 77%"}, {"frequency_cm-1": 92, "symmetry": "B3 (∥ a)", "relative_intensity": 0, "raman_active": true, "kinetic_energy": "O 46%, Cs 24%, P 18%", "motion": "shifts HPO₄ groups"}, {"frequency_cm-1": 95, "symmetry": "B1 (∥ c)", "relative_intensity": 0, "raman_active": true, "kinetic_energy": "Cs 54%, F 21%"}, {"frequency_cm-1": 100, "symmetry": "B1 (∥ c)", "relative_intensity": 0, "raman_active": true, "kinetic_energy": "F 63%, O 19%"}, {"frequency_cm-1": 104, "symmetry": "B3 (∥ a)", "relative_intensity": 0, "raman_active": true, "kinetic_energy": "O 42%, F 40%"}, {"frequency_cm-1": 108, "symmetry": "A", "relative_intensity": null, "raman_active": true, "kinetic_energy": "O 60%, F 20%"}, {"frequency_cm-1": 110, "symmetry": "B2 (∥ b)", "relative_intensity": 0, "raman_active": true, "kinetic_energy": "F 48%, O 40%"}, {"frequency_cm-1": 110, "symmetry": "B1 (∥ c)", "relative_intensity": 0, "raman_active": true, "kinetic_energy": "O 41%, F 24%"}, {"frequency_cm-1": 110, "symmetry": "A", "relative_intensity": null, "raman_active": true, "kinetic_energy": "F 43%, O 31%"}, {"frequency_cm-1": 125, "symmetry": "B2 (∥ b)", "relative_intensity": 0, "raman_active": true, "kinetic_energy": "F 66%, O 23%"}, {"frequency_cm-1": 131, "symmetry": "B3 (∥ a)", "relative_intensity": 0, "raman_active": true, "kinetic_energy": "F 62%, O 22%"}, {"frequency_cm-1": 140, "symmetry": "A", "relative_intensity": null, "raman_active": true, "kinetic_energy": "F 57%, O 28%"}, {"frequency_cm-1": 148, "symmetry": "B3 (∥ a)", "relative_intensity": 0, "raman_active": true, "kinetic_energy": "O 40%, F 26%, Fe 25%"}, {"frequency_cm-1": 156, "symmetry": "B2 (∥ b)", "relative_intensity": 0, "raman_active": true, "kinetic_energy": "O 53%, F 21%"}, {"frequency_cm-1": 162, "symmetry": "B2 (∥ b)", "relative_intensity": 1, "raman_active": true, "kinetic_energy": "O 66%"}, {"frequency_cm-1": 163, "symmetry": "B1 (∥ c)", "relative_intensity": 0, "raman_active": true, "kinetic_energy": "O 44%, F 27%, P 19%"}, {"frequency_cm-1": 164, "symmetry": "A", "relative_intensity": null, "raman_active": true, "kinetic_energy": "O 56%, F 20%, P 19%", "motion": "shifts HPO₄ groups"}, {"frequency_cm-1": 181, "symmetry": "B1 (∥ c)", "relative_intensity": 0, "raman_active": true, "kinetic_energy": "O 44%, F 21%, Fe 20%"}, {"frequency_cm-1": 185, "symmetry": "B2 (∥ b)", "relative_intensity": 0, "raman_active": true, "kinetic_energy": "Fe 40%, F 30%, O 23%"}, {"frequency_cm-1": 186, "symmetry": "B1 (∥ c)", "relative_intensity": 1, "raman_active": true, "kinetic_energy": "O 59%, F 22%, Fe 17%"}, {"frequency_cm-1": 192, "symmetry": "B3 (∥ a)", "relative_intensity": 0, "raman_active": true, "kinetic_energy": "O 36%, F 30%, P 16%"}, {"frequency_cm-1": 193, "symmetry": "B2 (∥ b)", "relative_intensity": 0, "raman_active": true, "kinetic_energy": "O 54%, F 26%"}, {"frequency_cm-1": 196, "symmetry": "A", "relative_intensity": null, "raman_active": true, "kinetic_energy": "Fe 39%, F 35%, O 19%"}, {"frequency_cm-1": 202, "symmetry": "A", "relative_intensity": null, "raman_active": true, "kinetic_energy": "O 61%, F 32%"}, {"frequency_cm-1": 203, "symmetry": "B1 (∥ c)", "relative_intensity": 3, "raman_active": true, "kinetic_energy": "F 46%, Fe 39%"}, {"frequency_cm-1": 206, "symmetry": "B3 (∥ a)", "relative_intensity": 0, "raman_active": true, "kinetic_energy": "O 46%, F 34%"}, {"frequency_cm-1": 218, "symmetry": "B3 (∥ a)", "relative_intensity": 1, "raman_active": true, "kinetic_energy": "O 55%, F 32%"}, {"frequency_cm-1": 218, "symmetry": "B2 (∥ b)", "relative_intensity": 0, "raman_active": true, "kinetic_energy": "F 53%, O 31%"}, {"frequency_cm-1": 220, "symmetry": "A", "relative_intensity": null, "raman_active": true, "kinetic_energy": "O 59%, F 23%, Fe 15%", "motion": "turns HPO₄ groups"}, {"frequency_cm-1": 223, "symmetry": "B1 (∥ c)", "relative_intensity": 3, "raman_active": true, "kinetic_energy": "F 65%, Fe 19%"}, {"frequency_cm-1": 235, "symmetry": "B2 (∥ b)", "relative_intensity": 0, "raman_active": true, "kinetic_energy": "O 57%, F 31%"}, {"frequency_cm-1": 240, "symmetry": "B1 (∥ c)", "relative_intensity": 5, "raman_active": true, "kinetic_energy": "O 36%, F 32%, Fe 28%"}, {"frequency_cm-1": 245, "symmetry": "B3 (∥ a)", "relative_intensity": 3, "raman_active": true, "kinetic_energy": "O 47%, F 36%, Fe 17%"}, {"frequency_cm-1": 245, "symmetry": "A", "relative_intensity": null, "raman_active": true, "kinetic_energy": "F 63%, Fe 17%"}, {"frequency_cm-1": 252, "symmetry": "B3 (∥ a)", "relative_intensity": 8, "raman_active": true, "kinetic_energy": "F 40%, O 36%, Fe 22%"}, {"frequency_cm-1": 254, "symmetry": "A", "relative_intensity": null, "raman_active": true, "kinetic_energy": "O 46%, F 41%"}, {"frequency_cm-1": 262, "symmetry": "B2 (∥ b)", "relative_intensity": 6, "raman_active": true, "kinetic_energy": "Fe 36%, F 33%, O 29%"}, {"frequency_cm-1": 265, "symmetry": "B1 (∥ c)", "relative_intensity": 0, "raman_active": true, "kinetic_energy": "O 49%, F 26%, Fe 18%"}, {"frequency_cm-1": 269, "symmetry": "B3 (∥ a)", "relative_intensity": 0, "raman_active": true, "kinetic_energy": "F 36%, O 28%, Fe 28%"}, {"frequency_cm-1": 271, "symmetry": "B1 (∥ c)", "relative_intensity": 2, "raman_active": true, "kinetic_energy": "O 67%, F 19%"}, {"frequency_cm-1": 283, "symmetry": "B2 (∥ b)", "relative_intensity": 0, "raman_active": true, "kinetic_energy": "F 39%, O 33%, Fe 23%"}, {"frequency_cm-1": 301, "symmetry": "A", "relative_intensity": null, "raman_active": true, "kinetic_energy": "O 55%, Fe 21%, F 18%"}, {"frequency_cm-1": 307, "symmetry": "B3 (∥ a)", "relative_intensity": 2, "raman_active": true, "kinetic_energy": "O 40%, Fe 35%, F 19%"}, {"frequency_cm-1": 313, "symmetry": "B2 (∥ b)", "relative_intensity": 2, "raman_active": true, "kinetic_energy": "O 57%, F 24%"}, {"frequency_cm-1": 319, "symmetry": "B1 (∥ c)", "relative_intensity": 5, "raman_active": true, "kinetic_energy": "O 43%, F 32%, Fe 21%"}, {"frequency_cm-1": 320, "symmetry": "A", "relative_intensity": null, "raman_active": true, "kinetic_energy": "Fe 55%, O 35%"}, {"frequency_cm-1": 335, "symmetry": "B3 (∥ a)", "relative_intensity": 2, "raman_active": true, "kinetic_energy": "Fe 36%, O 33%, F 26%"}, {"frequency_cm-1": 338, "symmetry": "B2 (∥ b)", "relative_intensity": 5, "raman_active": true, "kinetic_energy": "Fe 56%, F 28%"}, {"frequency_cm-1": 351, "symmetry": "B1 (∥ c)", "relative_intensity": 7, "raman_active": true, "kinetic_energy": "F 79%", "motion": "stretches Fe–F"}, {"frequency_cm-1": 354, "symmetry": "A", "relative_intensity": null, "raman_active": true, "kinetic_energy": "Fe 47%, F 34%, O 16%"}, {"frequency_cm-1": 381, "symmetry": "B3 (∥ a)", "relative_intensity": 6, "raman_active": true, "kinetic_energy": "F 58%, O 21%, Fe 18%", "motion": "stretches Fe–F"}, {"frequency_cm-1": 393, "symmetry": "B1 (∥ c)", "relative_intensity": 0, "raman_active": true, "kinetic_energy": "F 52%, O 39%", "motion": "stretches Fe–F"}, {"frequency_cm-1": 407, "symmetry": "B2 (∥ b)", "relative_intensity": 2, "raman_active": true, "kinetic_energy": "F 53%, O 38%", "motion": "stretches Fe–F"}, {"frequency_cm-1": 409, "symmetry": "A", "relative_intensity": null, "raman_active": true, "kinetic_energy": "O 78%", "motion": "bends HPO₄ groups"}, {"frequency_cm-1": 411, "symmetry": "B3 (∥ a)", "relative_intensity": 0, "raman_active": true, "kinetic_energy": "O 69%, F 22%", "motion": "bends HPO₄ groups"}, {"frequency_cm-1": 418, "symmetry": "B2 (∥ b)", "relative_intensity": 1, "raman_active": true, "kinetic_energy": "O 55%, F 23%, Fe 17%", "motion": "bends HPO₄ groups"}, {"frequency_cm-1": 418, "symmetry": "B1 (∥ c)", "relative_intensity": 1, "raman_active": true, "kinetic_energy": "O 80%", "motion": "bends HPO₄ groups"}, {"frequency_cm-1": 426, "symmetry": "B3 (∥ a)", "relative_intensity": 0, "raman_active": true, "kinetic_energy": "O 70%, F 24%", "motion": "bends HPO₄ groups"}, {"frequency_cm-1": 430, "symmetry": "A", "relative_intensity": null, "raman_active": true, "kinetic_energy": "F 58%, Fe 24%, O 15%", "motion": "stretches Fe–F"}, {"frequency_cm-1": 445, "symmetry": "B1 (∥ c)", "relative_intensity": 4, "raman_active": true, "kinetic_energy": "O 53%, F 24%, Fe 17%"}, {"frequency_cm-1": 447, "symmetry": "B2 (∥ b)", "relative_intensity": 15, "raman_active": true, "kinetic_energy": "O 46%, F 39%", "motion": "stretches Fe–F"}, {"frequency_cm-1": 456, "symmetry": "B3 (∥ a)", "relative_intensity": 7, "raman_active": true, "kinetic_energy": "F 48%, O 29%, Fe 20%", "motion": "stretches Fe–F"}, {"frequency_cm-1": 457, "symmetry": "A", "relative_intensity": null, "raman_active": true, "kinetic_energy": "O 79%", "motion": "bends HPO₄ groups"}, {"frequency_cm-1": 463, "symmetry": "B2 (∥ b)", "relative_intensity": 5, "raman_active": true, "kinetic_energy": "O 38%, F 38%, P 21%"}, {"frequency_cm-1": 482, "symmetry": "B1 (∥ c)", "relative_intensity": 0, "raman_active": true, "kinetic_energy": "F 82%", "motion": "stretches Fe–F"}, {"frequency_cm-1": 519, "symmetry": "B1 (∥ c)", "relative_intensity": 2, "raman_active": true, "kinetic_energy": "O 72%, P 21%", "motion": "bends HPO₄ groups"}, {"frequency_cm-1": 525, "symmetry": "B3 (∥ a)", "relative_intensity": 0, "raman_active": true, "kinetic_energy": "O 74%, P 22%", "motion": "bends HPO₄ groups"}, {"frequency_cm-1": 532, "symmetry": "A", "relative_intensity": null, "raman_active": true, "kinetic_energy": "O 76%, P 19%", "motion": "bends HPO₄ groups"}, {"frequency_cm-1": 540, "symmetry": "B2 (∥ b)", "relative_intensity": 1, "raman_active": true, "kinetic_energy": "O 75%", "motion": "bends HPO₄ groups"}, {"frequency_cm-1": 551, "symmetry": "B1 (∥ c)", "relative_intensity": 0, "raman_active": true, "kinetic_energy": "O 70%, P 25%", "motion": "bends HPO₄ groups"}, {"frequency_cm-1": 553, "symmetry": "B3 (∥ a)", "relative_intensity": 3, "raman_active": true, "kinetic_energy": "O 68%, P 26%", "motion": "bends HPO₄ groups"}, {"frequency_cm-1": 561, "symmetry": "B2 (∥ b)", "relative_intensity": 0, "raman_active": true, "kinetic_energy": "O 70%, P 25%", "motion": "bends HPO₄ groups"}, {"frequency_cm-1": 566, "symmetry": "A", "relative_intensity": null, "raman_active": true, "kinetic_energy": "O 69%, P 25%", "motion": "bends HPO₄ groups"}, {"frequency_cm-1": 590, "symmetry": "B1 (∥ c)", "relative_intensity": 2, "raman_active": true, "kinetic_energy": "O 68%, P 25%", "motion": "bends HPO₄ groups"}, {"frequency_cm-1": 593, "symmetry": "B3 (∥ a)", "relative_intensity": 1, "raman_active": true, "kinetic_energy": "O 69%, P 24%", "motion": "bends HPO₄ groups"}, {"frequency_cm-1": 595, "symmetry": "A", "relative_intensity": null, "raman_active": true, "kinetic_energy": "O 71%, P 22%", "motion": "bends HPO₄ groups"}, {"frequency_cm-1": 599, "symmetry": "B2 (∥ b)", "relative_intensity": 0, "raman_active": true, "kinetic_energy": "O 72%, P 20%", "motion": "bends HPO₄ groups"}, {"frequency_cm-1": 771, "symmetry": "B1 (∥ c)", "relative_intensity": 8, "raman_active": true, "kinetic_energy": "H 94%", "motion": "bends HPO₄ groups"}, {"frequency_cm-1": 805, "symmetry": "B2 (∥ b)", "relative_intensity": 1, "raman_active": true, "kinetic_energy": "H 91%", "motion": "bends HPO₄ groups"}, {"frequency_cm-1": 851, "symmetry": "B3 (∥ a)", "relative_intensity": 2, "raman_active": true, "kinetic_energy": "H 88%", "motion": "bends HPO₄ groups"}, {"frequency_cm-1": 878, "symmetry": "A", "relative_intensity": null, "raman_active": true, "kinetic_energy": "H 93%", "motion": "bends HPO₄ groups"}, {"frequency_cm-1": 931, "symmetry": "B1 (∥ c)", "relative_intensity": 0, "raman_active": true, "kinetic_energy": "O 78%, P 21%", "motion": "stretches P–O"}, {"frequency_cm-1": 934, "symmetry": "B2 (∥ b)", "relative_intensity": 4, "raman_active": true, "kinetic_energy": "O 81%, P 17%", "motion": "stretches P–O"}, {"frequency_cm-1": 947, "symmetry": "B3 (∥ a)", "relative_intensity": 1, "raman_active": true, "kinetic_energy": "O 82%", "motion": "stretches P–O"}, {"frequency_cm-1": 949, "symmetry": "A", "relative_intensity": null, "raman_active": true, "kinetic_energy": "O 83%", "motion": "stretches P–O"}, {"frequency_cm-1": 1021, "symmetry": "B1 (∥ c)", "relative_intensity": 4, "raman_active": true, "kinetic_energy": "O 77%, P 22%", "motion": "stretches P–O symmetrically"}, {"frequency_cm-1": 1026, "symmetry": "B2 (∥ b)", "relative_intensity": 17, "raman_active": true, "kinetic_energy": "O 73%, P 25%", "motion": "stretches P–O symmetrically"}, {"frequency_cm-1": 1031, "symmetry": "B1 (∥ c)", "relative_intensity": 54, "raman_active": true, "kinetic_energy": "O 59%, P 40%", "motion": "stretches P–O antisymmetrically"}, {"frequency_cm-1": 1035, "symmetry": "A", "relative_intensity": null, "raman_active": true, "kinetic_energy": "O 57%, P 43%", "motion": "stretches P–O antisymmetrically"}, {"frequency_cm-1": 1035, "symmetry": "B3 (∥ a)", "relative_intensity": 47, "raman_active": true, "kinetic_energy": "O 63%, P 36%", "motion": "stretches P–O antisymmetrically"}, {"frequency_cm-1": 1050, "symmetry": "A", "relative_intensity": null, "raman_active": true, "kinetic_energy": "O 62%, P 37%", "motion": "stretches P–O antisymmetrically"}, {"frequency_cm-1": 1051, "symmetry": "B3 (∥ a)", "relative_intensity": 6, "raman_active": true, "kinetic_energy": "O 66%, P 32%", "motion": "stretches P–O"}, {"frequency_cm-1": 1062, "symmetry": "B2 (∥ b)", "relative_intensity": 3, "raman_active": true, "kinetic_energy": "O 59%, P 39%", "motion": "stretches P–O antisymmetrically"}, {"frequency_cm-1": 1072, "symmetry": "A", "relative_intensity": null, "raman_active": true, "kinetic_energy": "O 69%, P 30%", "motion": "stretches P–O"}, {"frequency_cm-1": 1117, "symmetry": "B1 (∥ c)", "relative_intensity": 3, "raman_active": true, "kinetic_energy": "O 60%, P 35%", "motion": "stretches P–O antisymmetrically"}, {"frequency_cm-1": 1129, "symmetry": "B2 (∥ b)", "relative_intensity": 11, "raman_active": true, "kinetic_energy": "O 60%, P 38%", "motion": "stretches P–O antisymmetrically"}, {"frequency_cm-1": 1131, "symmetry": "B3 (∥ a)", "relative_intensity": 0, "raman_active": true, "kinetic_energy": "O 60%, P 38%", "motion": "stretches P–O antisymmetrically"}, {"frequency_cm-1": 1247, "symmetry": "B1 (∥ c)", "relative_intensity": 1, "raman_active": true, "kinetic_energy": "H 87%", "motion": "bends HPO₄ groups"}, {"frequency_cm-1": 1249, "symmetry": "B2 (∥ b)", "relative_intensity": 0, "raman_active": true, "kinetic_energy": "H 89%", "motion": "bends HPO₄ groups"}, {"frequency_cm-1": 1251, "symmetry": "B3 (∥ a)", "relative_intensity": 9, "raman_active": true, "kinetic_energy": "H 90%", "motion": "bends HPO₄ groups"}, {"frequency_cm-1": 1254, "symmetry": "A", "relative_intensity": null, "raman_active": true, "kinetic_energy": "H 90%", "motion": "bends HPO₄ groups"}, {"frequency_cm-1": 3076, "symmetry": "A", "relative_intensity": null, "raman_active": true, "kinetic_energy": "H 94%", "motion": "stretches O–H"}, {"frequency_cm-1": 3082, "symmetry": "B3 (∥ a)", "relative_intensity": 33, "raman_active": true, "kinetic_energy": "H 94%", "motion": "stretches O–H"}, {"frequency_cm-1": 3085, "symmetry": "B2 (∥ b)", "relative_intensity": 100, "raman_active": true, "kinetic_energy": "H 94%", "motion": "stretches O–H"}, {"frequency_cm-1": 3087, "symmetry": "B1 (∥ c)", "relative_intensity": 7, "raman_active": true, "kinetic_energy": "H 94%", "motion": "stretches O–H"}]}, "structure": {"cell": {"a": 9.799, "b": 11.77, "c": 9.921}, "sites": [["Cs", "4a", 0.2307, 0, 0], ["Cs", "4b", 0, 0.2643, 0.25], ["Fe", "8c", 0.127, 0.3645, 0.8837], ["H", "8c", 0.1236, 0.0286, 0.6296], ["P", "8c", 0.1388, 0.2107, 0.6106], ["O", "8c", 0.044, 0.2976, 0.5456], ["O", "8c", 0.0662, 0.0923, 0.5948], ["O", "8c", 0.1646, 0.2353, 0.7597], ["O", "8c", 0.2255, 0.291, 0.0342], ["F", "4a", 0.5939, 0, 0], ["F", "4b", 0, 0.5592, 0.25], ["F", "8c", 0.2171, 0.0603, 0.3047]], "relaxed_in": "r²SCAN+U (U = 2.5 eV on Fe)", "starting_structure": "a calculated one from the Materials Cloud three-dimensional crystals database, as copied in the data set Massive Atomic Diversity"}, "ground_state": {"method": "r²SCAN+U", "program": "dft", "energy_above_hull_meV_per_atom": 0, "magnetic_order": "antiferromagnetic"}, "notes_on_the_results": {"notes": ["The Born charges, as means over directions and each element's atoms, are 1.35 for Cs, 3.70 for Fe, 0.81 for H, 3.76 for P, −1.76 for O and −1.30 for F. A line's dipole needn't follow from the mean Born charges, since their principal values run from 1.05 to 1.61 for Cs, from 0.34 to 1.69 for H, from 3.06 to 4.64 for P, from −3.55 to −0.95 for O and from −2.64 to −0.71 for F.", "A proton lies in a short hydrogen bond, which harmonic vibrations describe poorly."]}, "run_times": {"this_property": ["r²SCAN+U finite-difference Γ-point phonons with their ground state (80 atoms, 8 k-points, spin-polarised): 25 min on 16 vCPUs (AMD EPYC).", "r²SCAN+U single point with Berry-phase polarisation, 61 runs (80 atoms, 18 k-points, spin-polarised): 37 s to 2.2 min each on 16 vCPUs, summing to 76 min.", "HSE06 single point (80 atoms, 4 k-points, spin-polarised): 1.9 min on 16 vCPUs (AMD EPYC).", "HSE06 DFPT permittivity and Born charges with their ground state (80 atoms, 4 k-points, further k-points of its own for the field's response, spin-polarised): 15 min on 32 vCPUs (AMD EPYC).", "Together these used 35 vCPU-hours."]}}